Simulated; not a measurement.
{"formula": "BaCuSF", "space_group": "P4/nmm", "property": "elastic stiffness", "method": {"name": "r²SCAN, from the stresses under strains of about 1% with the atoms relaxed, at 0 K", "program": "dft", "known_error": "In our tests of r²SCAN on semiconductors and insulators without moments, the bulk modulus was typically 6% from the measured one (167 crystals), and the shear modulus 4%, mostly too high (57)."}, "notes": ["The constants are the independent ones, in Voigt's notation, with x along a and y in the plane of a and b.", "The first three moduli are a polycrystal's, as Hill's means of Reuss's and Voigt's bounds, and they give the sound speeds and the Debye temperature. The hydrostatic bulk modulus is a single crystal's, in the limit of zero pressure. The minimum conductivity is Cahill's estimate of what vibrations alone would carry in the same solid fully disordered, at high temperature, and isn't the crystal's.", "An elastically stable crystal can still have unstable vibrations.", "The remaining notes are on the crystal's structure and ground state.", "r²SCAN puts Cu's and Ag's filled d levels too high, so such a compound's gap is typically 0.6 to 1.1 eV too narrow, and can close."], "structure": {"origin_choice": 2, "cell": {"a": 4.091, "c": 9.074}, "sites": [["Ba", "2c", 0.25, 0.25, 0.3209], ["Cu", "2a", 0.75, 0.25, 0], ["S", "2c", 0.25, 0.25, 0.8568], ["F", "2b", 0.75, 0.25, 0.5]], "relaxed_in": "r²SCAN", "starting_structure": "a calculated one from the Materials Project"}, "values": {"bulk_modulus_GPa": 66.9, "shear_modulus_GPa": 30.6, "young_modulus_GPa": 79.6, "poisson_ratio": 0.3, "elastically_stable": true, "elastic_constants_GPa": {"C11": 114, "C12": 35.8, "C13": 51.8, "C33": 95.2, "C44": 38.4, "C66": 21.1}, "density_g_per_cm3": 5.51, "hydrostatic_bulk_modulus_GPa": 66.9, "bulk_modulus_bounds_GPa": [66.9, 66.9], "shear_modulus_bounds_GPa": [29.4, 31.8], "universal_anisotropy_index": 0.42, "bulk_over_shear_modulus": 2.19, "young_moduli_along_x_y_z_GPa": [85.0, 85.0, 59.4], "linear_compressibilities_along_x_y_z_per_TPa": [4.88, 4.88, 5.19], "longitudinal_sound_speed_km_per_s": 4.42, "transverse_sound_speed_km_per_s": 2.36, "mean_sound_speed_km_per_s": 2.63, "debye_temperature_K": 294, "minimum_lattice_thermal_conductivity_W_per_m_K": 0.71}, "ground_state": {"method": "r²SCAN", "program": "dft", "energy_above_hull_meV_per_atom": 0, "magnetic_order": "none"}, "run_times": {"this_property": ["r²SCAN relaxation in a fixed cell for the elastic constants, 2 runs (8 atoms, 128 k-points): 18 s (6 steps) and 25 s (7 steps) on 16 vCPUs (AMD EPYC).", "r²SCAN relaxation in a fixed cell for the elastic constants, 3 runs (8 atoms, 128 k-points): from 11 s (1 step) to 37 s (4 steps) on 4 vCPUs (AMD EPYC), summing to 83 s.", "Together these used 17 vCPU-minutes."]}}